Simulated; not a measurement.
{"material": "amorphous SiO₂/largely crystalline HfO₂ with an oxide layer of 50% P and 50% Zr", "family": "dipole layers between amorphous silica and largely crystalline hafnia", "design": {"dopant": "Zr", "codopant": "P", "share": 50}, "added_cations_1e14_per_cm2": {"P": 3.63, "Zr": 3.63}, "method": "Learned potentials made this structure. NEP89 quenched the two films, and PET-MAD relaxed them, and then, with every mass set to 25 u, melted the middle of the stack at 5000 K, held it at 3200 K for 4.5 ps, cooled it to 1400 K in 9 ps and then to 100 K, and relaxed it. r²SCAN at 500 eV (PAW, Γ point, dipole correction) then relaxed it for up to 12 steps, towards 0.12 eV/Å. Atoms tagged 0 stayed where the potentials put them, and those tagged 2 moved as one body. The undoped stacks' and crystalline oxides' values were calculated beforehand in the DFT code, with the same PAW files. A threshold shift is the vacuum step of a blank, which is the same stack with a layer of HfO₂, less this stack's. In trials with P alone, no chain of bonds joined the silica to the hafnia in 3 of 16 cells. The shift of such a cell is that of two separate faces with the oxide between them, and not of a bonded gate stack.", "check_against_measurements": "This method missed its check: for six elements, differences between mean shifts were 0.32 V off, where 0.25 was allowed and predicting no change gives 0.44. That supports a large change's direction, and not its size. The other quantities are unchecked. No measured shift was compared for P. No measured shift was compared for Zr.", "limits": "There is no silicon channel, gate metal or fixed charge, and the layer was put at the interface by hand. The potentials have no explicit long-range electrostatics. PET-MAD's energies favour large dipoles more than r²SCAN's do, so it probably exaggerates differences between layers. The slab's free faces can set its gap. The melt's height is fixed by an assumed volume for each oxide, which the added thickness mostly repeats.", "note": "This is one small glass. Its step scatters from glass to glass by 0.6 to 1.2 V, depending on the layer, so only the mean of many is a prediction. A state's shares are as the DFT code divides it among the atoms, and another division would give other shares.", "zero_of_the_shifts": "The blank only adds HfO₂ to HfO₂, which should shift nothing, yet its vacuum step lies 0.26 ± 0.05 V from that of the stack with no layer, for an unknown cause. So the zero of these shifts is unsure by about that much, and those from the blank were mostly more negative than the measured ones.", "threshold_shift_of_all_cells_V": {"mean": -0.347, "standard_error": 0.082, "cells": 127, "mean_from_the_stack_with_no_layer": -0.082}, "r2SCAN": {"vacuum_step_hafnia_less_silica_eV": -1.079, "slab_gap_eV": 4.278, "highest_filled_state_shares": {"Si": 0.01, "O": 0.95, "Hf": 0.0, "P": 0.04, "Zr": 0.01}, "lowest_empty_state_shares": {"Si": 0.01, "O": 0.35, "Hf": 0.07, "P": 0.01, "Zr": 0.56}, "threshold_shift_V": -0.548, "largest_force_left_eV_per_angstrom": 0.182, "dopants": {"P": {"effective_coordination_number": 3.95, "oxygen_bond_angstrom": 1.534, "share_of_its_oxygens_on_Si": 0.25, "share_of_its_oxygens_on_Hf": 0.5}, "Zr": {"effective_coordination_number": 4.48, "oxygen_bond_angstrom": 2.028, "share_of_its_oxygens_on_Si": 0.47, "share_of_its_oxygens_on_Hf": 0.27}}, "Si_O_Si_bridges": 40, "oxygens_on_one_Si": 16, "O_O_bonds": 0}, "structure_from_the_learned_potentials": {"cell_angstrom": [10.5, 10.5, 30.0], "elements": "Si Si O O Si O O Si O Si Si Si O O O O Si Si O O O O Si O O O O O Si O Si O O O O O Si O Si O Si O O O O O O O O O Si O Si Si Si Si O Si O O O O O Si Si O O O O O O Si O O O O O O Hf O O O O O Hf O O Hf O Hf O O Hf O O O Hf Hf O Hf Hf O O Hf O O O O Hf Hf O Hf Hf Hf O O O O Hf O O O O O O O Hf O Hf Hf O O Hf O O O O Hf Hf Hf O Hf O O P O O O O P Zr O O O O Zr Zr O O Zr O P O O O O O P O O", "tags": "10011110111001011101001010100101101010011100011111101000111000010011101011221221211222222111112112122221121222212121111222111111212221212121112211111111111111111111111111", "positions_angstrom": [[8.748, 4.634, 12.019], [10.06, 7.42, 6.374], [2.42, 7.739, 7.512], [3.713, 8.129, 9.824], [6.267, 9.728, 16.526], [0.809, 3.685, 9.575], [6.288, 3.076, 10.311], [6.4, 3.985, 6.92], [8.06, 3.44, 12.869], [3.222, 0.985, 11.708], [7.762, 2.296, 13.976], [7.18, 6.887, 6.067], [9.618, 8.591, 7.425], [5.852, 0.787, 16.545], [2.889, 2.609, 8.436], [0.958, 9.158, 9.933], [4.999, 3.567, 11.126], [7.648, 3.466, 9.535], [6.654, 5.325, 5.977], [2.226, 5.017, 11.716], [2.307, 5.9, 5.716], [6.117, 7.909, 5.337], [5.163, 7.302, 15.34], [0.992, 3.598, 6.91], [4.15, 4.384, 10.032], [8.722, 7.001, 5.508], [10.265, 8.059, 12.052], [6.251, 1.048, 8.484], [8.091, 9.01, 7.79], [8.173, 6.047, 12.613], [3.432, 8.661, 8.362], [2.049, 0.949, 10.606], [9.123, 1.903, 14.692], [0.709, 1.144, 8.357], [8.362, 1.985, 9.48], [4.889, 4.062, 7.489], [0.927, 4.859, 10.744], [2.571, 5.163, 8.19], [4.986, 8.916, 5.962], [0.718, 6.424, 10.211], [1.548, 0.07, 9.326], [2.341, 7.815, 11.919], [0.806, 8.001, 5.469], [0.138, 6.085, 7.134], [6.625, 2.439, 6.339], [5.382, 4.592, 12.312], [3.029, 3.764, 13.834], [10.343, 4.516, 11.944], [4.26, 2.193, 11.546], [8.345, 4.574, 10.452], [3.797, 8.435, 11.396], [2.778, 10.134, 8.355], [0.911, 7.869, 10.967], [1.266, 2.675, 8.245], [3.678, 4.028, 8.556], [6.469, 0.862, 6.859], [5.13, 7.705, 11.874], [5.424, 2.221, 15.93], [6.568, 6.834, 14.691], [7.447, 4.266, 8.119], [7.717, 10.283, 6.803], [4.834, 8.659, 7.568], [3.55, 8.438, 5.275], [7.4, 0.649, 9.598], [1.484, 5.181, 6.965], [7.299, 7.582, 7.553], [0.523, 6.386, 14.121], [8.06, 9.7, 9.238], [6.569, 2.82, 14.954], [5.354, 0.035, 5.934], [9.173, 0.443, 11.965], [2.321, 7.546, 5.897], [10.307, 9.592, 14.573], [8.915, 3.235, 18.702], [3.586, 4.339, 24.674], [6.031, 7.833, 24.722], [7.78, 0.514, 21.106], [6.35, 6.082, 22.909], [7.467, 0.834, 23.189], [5.333, 4.906, 19.988], [3.63, 6.078, 22.713], [0.908, 3.107, 18.519], [2.459, 7.702, 21.09], [8.884, 9.581, 22.712], [7.468, 4.333, 23.195], [8.838, 7.834, 24.67], [3.584, 0.834, 24.664], [2.219, 7.831, 23.191], [6.026, 0.829, 24.714], [8.529, 6.188, 20.463], [6.671, 2.188, 19.551], [10.178, 5.124, 20.318], [9.624, 9.895, 20.758], [7.719, 9.051, 12.875], [8.832, 0.836, 24.666], [5.207, 8.912, 15.587], [8.714, 8.372, 17.52], [10.132, 6.081, 24.298], [10.266, 7.861, 20.488], [2.219, 4.333, 23.196], [4.884, 9.579, 24.293], [6.349, 2.584, 22.907], [1.104, 9.582, 22.911], [4.233, 6.301, 20.737], [2.369, 9.438, 18.753], [6.03, 4.328, 24.725], [8.536, 9.646, 19.158], [8.878, 2.587, 22.713], [4.881, 6.08, 24.301], [2.216, 0.833, 23.194], [3.629, 2.589, 22.715], [6.548, 9.446, 20.003], [7.471, 7.831, 23.195], [5.119, 3.183, 19.068], [1.1, 6.081, 22.904], [10.214, 1.339, 20.455], [9.957, 1.497, 17.254], [7.55, 7.936, 21.102], [1.688, 2.59, 20.341], [8.836, 4.339, 24.671], [3.632, 9.579, 22.709], [1.099, 2.582, 22.904], [2.212, 0.705, 21.104], [2.322, 8.212, 16.597], [2.147, 4.462, 21.058], [9.273, 7.21, 15.85], [0.086, 0.843, 15.438], [4.992, 0.129, 20.191], [10.131, 9.581, 24.3], [1.098, 6.373, 20.028], [0.781, 7.829, 24.721], [0.775, 0.833, 24.723], [4.881, 2.582, 24.3], [3.046, 6.086, 19.152], [0.779, 4.329, 24.721], [4.095, 6.759, 14.172], [3.588, 7.832, 24.663], [3.385, 9.636, 20.537], [10.13, 2.582, 24.298], [2.933, 6.43, 17.216], [4.973, 8.085, 20.399], [8.355, 2.499, 20.493], [6.355, 9.58, 22.901], [8.878, 6.084, 22.713], [10.074, 2.928, 17.778], [1.762, 0.122, 16.568], [3.882, 10.014, 11.757], [3.372, 2.449, 19.439], [6.312, 9.075, 18.029], [7.812, 10.492, 12.306], [2.365, 5.738, 13.572], [8.273, 6.771, 18.581], [6.811, 0.252, 11.079], [5.106, 3.272, 17.087], [7.737, 4.367, 21.088], [6.15, 6.343, 12.825], [9.402, 8.064, 13.806], [2.141, 5.352, 15.772], [1.497, 2.275, 15.102], [0.123, 5.765, 16.122], [4.033, 1.876, 15.084], [2.786, 2.362, 14.314], [2.554, 1.307, 13.179], [7.804, 9.48, 16.078], [7.088, 0.923, 13.37], [9.98, 3.932, 16.599], [0.158, 9.051, 17.622], [1.647, 9.367, 17.39], [0.842, 6.324, 17.936], [4.819, 6.572, 16.727]]}, "structure_after_r2SCAN": {"cell_angstrom": [10.5, 10.5, 30.0], "elements": "Si Si O O Si O O Si O Si Si Si O O O O Si Si O O O O Si O O O O O Si O Si O O O O O Si O Si O Si O O O O O O O O O Si O Si Si Si Si O Si O O O O O Si Si O O O O O O Si O O O O O O Hf O O O O O Hf O O Hf O Hf O O Hf O O O Hf Hf O Hf Hf O O Hf O O O O Hf Hf O Hf Hf Hf O O O O Hf O O O O O O O Hf O Hf Hf O O Hf O O O O Hf Hf Hf O Hf O O P O O O O P Zr O O O O Zr Zr O O Zr O P O O O O O P O O", "tags": "10011110111001011101001010100101101010011100011111101000111000010011101011221221211222222111112112122221121222212121111222111111212221212121112211111111111111111111111111", "positions_angstrom": [[8.688, 4.65, 12.066], [10.06, 7.42, 6.374], [2.42, 7.739, 7.512], [3.738, 8.14, 9.826], [5.743, 9.533, 16.694], [0.77, 3.687, 9.563], [6.238, 3.035, 10.3], [6.4, 3.985, 6.92], [8.014, 3.51, 12.996], [3.144, 0.936, 11.712], [7.678, 2.299, 14.038], [7.18, 6.887, 6.067], [9.618, 8.591, 7.425], [5.668, 0.63, 16.407], [2.889, 2.609, 8.436], [0.866, 9.149, 9.852], [4.943, 3.501, 11.129], [7.604, 3.459, 9.548], [6.654, 5.325, 5.977], [2.153, 5.046, 11.678], [2.307, 5.9, 5.716], [6.117, 7.909, 5.337], [4.682, 7.154, 15.366], [0.992, 3.598, 6.91], [4.128, 4.364, 10.042], [8.722, 7.001, 5.508], [10.157, 8.094, 12.015], [6.251, 1.048, 8.484], [8.091, 9.01, 7.79], [8.097, 6.076, 12.646], [3.432, 8.661, 8.362], [2.007, 0.906, 10.583], [9.052, 1.873, 14.707], [0.709, 1.144, 8.357], [8.346, 1.992, 9.502], [4.889, 4.062, 7.489], [0.859, 4.875, 10.715], [2.571, 5.163, 8.19], [4.986, 8.916, 5.962], [0.587, 6.426, 10.181], [1.516, 0.047, 9.297], [2.197, 7.856, 11.834], [0.806, 8.001, 5.469], [0.138, 6.085, 7.134], [6.625, 2.439, 6.339], [5.319, 4.489, 12.344], [2.736, 3.691, 13.862], [10.285, 4.523, 11.945], [4.191, 2.141, 11.556], [8.245, 4.571, 10.511], [3.689, 8.404, 11.413], [2.778, 10.134, 8.355], [0.79, 7.888, 10.916], [1.266, 2.675, 8.245], [3.678, 4.028, 8.556], [6.469, 0.862, 6.859], [4.944, 7.61, 12.005], [5.265, 2.091, 15.89], [6.064, 6.571, 14.73], [7.447, 4.266, 8.119], [7.717, 10.283, 6.803], [4.834, 8.659, 7.568], [3.55, 8.438, 5.275], [7.389, 0.646, 9.61], [1.484, 5.181, 6.965], [7.299, 7.582, 7.553], [0.182, 6.306, 14.101], [8.054, 9.7, 9.237], [6.48, 2.766, 15.042], [5.354, 0.035, 5.934], [9.098, 0.439, 11.961], [2.321, 7.546, 5.897], [10.065, 9.551, 14.678], [8.314, 3.002, 18.786], [2.919, 4.029, 24.761], [5.364, 7.523, 24.809], [7.1, 0.221, 21.18], [5.684, 5.771, 22.997], [6.801, 0.523, 23.277], [4.702, 4.664, 19.987], [2.963, 5.768, 22.8], [0.316, 3.008, 18.695], [1.78, 7.383, 21.17], [8.218, 9.271, 22.8], [6.802, 4.022, 23.283], [8.172, 7.524, 24.758], [2.918, 0.524, 24.752], [1.553, 7.52, 23.278], [5.359, 0.519, 24.802], [7.806, 5.84, 20.526], [6.038, 1.888, 19.572], [9.583, 5.028, 20.416], [8.908, 9.655, 20.805], [7.616, 9.072, 12.905], [8.166, 0.525, 24.753], [4.808, 8.75, 15.591], [8.481, 8.023, 17.683], [9.466, 5.771, 24.386], [9.708, 7.818, 20.314], [1.553, 4.022, 23.283], [4.218, 9.269, 24.38], [5.683, 2.273, 22.994], [0.438, 9.272, 22.999], [3.505, 5.952, 20.799], [1.935, 9.058, 18.83], [5.363, 4.018, 24.812], [7.817, 9.336, 19.185], [8.212, 2.276, 22.8], [4.215, 5.77, 24.388], [1.549, 0.523, 23.281], [2.962, 2.279, 22.802], [5.852, 9.151, 20.074], [6.804, 7.521, 23.282], [4.562, 2.945, 19.033], [0.434, 5.771, 22.991], [9.533, 1.058, 20.499], [9.529, 1.376, 17.311], [6.951, 7.624, 21.169], [1.202, 2.321, 20.405], [8.17, 4.029, 24.758], [2.966, 9.269, 22.796], [0.432, 2.272, 22.991], [1.568, 0.409, 21.171], [1.831, 8.114, 16.56], [1.631, 4.147, 21.148], [8.909, 7.104, 15.783], [-0.099, 0.757, 15.596], [4.377, -0.15, 20.537], [9.465, 9.271, 24.388], [0.424, 6.298, 19.944], [0.114, 7.519, 24.808], [0.109, 0.523, 24.81], [4.215, 2.272, 24.387], [2.367, 5.85, 19.139], [0.113, 4.019, 24.808], [3.537, 6.729, 14.254], [2.922, 7.522, 24.751], [2.781, 9.339, 20.686], [9.464, 2.272, 24.385], [2.433, 6.347, 17.239], [4.312, 7.735, 20.511], [7.705, 2.177, 20.549], [5.689, 9.27, 22.989], [8.212, 5.773, 22.8], [9.523, 2.792, 17.897], [1.534, 0.071, 16.796], [3.824, 9.979, 11.794], [2.827, 2.16, 19.413], [5.248, 9.166, 18.187], [7.736, 10.505, 12.315], [2.026, 5.614, 13.599], [7.705, 6.482, 18.643], [6.754, 0.236, 11.067], [4.778, 3.057, 17.068], [7.087, 4.041, 21.149], [6.058, 6.248, 12.83], [9.288, 8.018, 13.779], [1.665, 5.208, 15.844], [1.396, 2.079, 15.178], [-0.36, 5.581, 16.056], [3.95, 1.81, 14.909], [2.613, 2.256, 14.299], [2.366, 1.266, 13.121], [7.266, 9.03, 16.519], [7.012, 0.97, 13.34], [9.453, 3.822, 16.744], [-0.262, 9.108, 17.614], [1.264, 9.246, 17.46], [0.168, 6.344, 17.856], [4.31, 6.417, 16.753]]}, "run_times": ["melt and quench of 2 cells with the learned potential PET-MAD, 64 runs (170 atoms): 2,089 to 5,265 s each on 4 vCPUs (AMD EPYC, Intel Xeon).", "r²SCAN relaxation, 128 runs (170 atoms): 126 to 1,198 s each on 16 vCPUs (AMD EPYC, Intel Xeon).", "HSE06 single point, 4 runs (170 atoms): 763 to 935 s each on 16 vCPUs (Intel Xeon)."]}